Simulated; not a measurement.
{"formula": "K2YAcSe4", "space_group": "P2/m", "property": "relaxed structure and formation energy", "method": {"name": "r²SCAN+rVV10", "program": "dft", "known_error": "On compounds with a large volume per atom in our tests, it missed measured formation enthalpies by 0.06 eV per atom and volumes by 1.7% on average."}, "notes": ["A learned potential took the relaxation's first steps, and DFT finished it. No distortion of lower symmetry was looked for, except any that an order of spins or orbitals brings, so the crystal may be unstable against one.", "The values with spin–orbit coupling rest on a further run, with no atom moved. All the others leave it out.", "The hull is built from a list of measured and predicted phases of these elements, in the same method. Most of those were relaxed by a learned potential and then loosely by DFT, which in a few left the potential's cell as it was.", "In our tests the cohesive energies of 22 transition metals missed by 0.4 eV per atom on average, and a compound carries its elements' errors in proportion.", "A label such as K1 counts that element's sites, in the structure's order.", "The formation energy is relative to bcc K, hcp Y (ferromagnetic in r²SCAN+rVV10, unlike the real metal; the moments lower that metal by about 40 meV per Y atom), fcc Ac and trigonal Se.", "Our list of phases has no other structure of this formula, so none was compared.", "Actinium has no stable isotope, so this crystal is radioactive.", "The gap in r²SCAN+rVV10 is typically 20 to 30% too narrow, by our tests.", "With spin–orbit coupling a gap in r²SCAN+rVV10 is usually too narrow, so it needn't be nearer the real one than the gap without."], "values": {"formation_energy_eV_per_atom": -2.055, "energy_above_hull_meV_per_atom": 23, "cohesive_energy_eV_per_atom": 4.66, "band_gap_eV": 2.46, "gap_is_direct": false, "least_direct_gap_eV": 2.49, "density_g_per_cm3": 4.71, "volume_Å3_per_atom": 31.32, "magnetic_order": "none", "formation_energy_with_spin_orbit_eV_per_atom": -2.053, "band_gap_with_spin_orbit_eV": 2.32, "least_direct_gap_with_spin_orbit_eV": 2.35, "dimensions_of_bonding": 3, "is_polar": false, "nearest_neighbours_Å": {"Y–Se": 2.9, "Ac–Se": 3.08, "K–Se": 3.25}, "neighbours": {"K1": "6 Se at 3.25 Å [KSe₆ octahedron, angles 79 to 101°]", "K2": "6 Se (4 at 3.39 and 2 at 3.41 Å) [KSe₆ octahedron, angles 80 to 100°]", "Y": "6 Se (2 at 2.90 and 4 at 2.93 Å) [YSe₆ octahedron, angles 84 to 96°]", "Ac": "6 Se (4 at 3.08 and 2 at 3.09 Å) [AcSe₆ octahedron, angles 83 to 97°]", "Se1": "2 Y at 2.93 Å, 1 Ac at 3.09 Å and 3 K (1 at 3.25 and 2 at 3.39 Å)", "Se2": "1 Y at 2.90 Å, 2 Ac at 3.08 Å and 3 K (2 at 3.25 and 1 at 3.41 Å)"}, "lowest_mixture_of_other_formulas": [{"formula": "KAcSe2", "space_group": "R-3m", "share_of_atoms": 0.5, "formation_energy_eV_per_atom": -2.096, "structure_is_by_analogy": true}, {"formula": "KYSe2", "space_group": "R-3m", "share_of_atoms": 0.5, "formation_energy_eV_per_atom": -2.06, "structure_is_by_analogy": true}], "energy_above_that_mixture_meV_per_atom": 23}, "structure": {"cell": {"a": 7.579, "b": 4.365, "c": 7.981, "beta": 108.37}, "sites": [["K", "1a", 0, 0, 0], ["K", "1e", 0.5, 0.5, 0], ["Y", "1f", 0, 0.5, 0.5], ["Ac", "1g", 0.5, 0, 0.5], ["Se", "2m", 0.2208, 0, 0.7104], ["Se", "2n", 0.2422, 0.5, 0.2816]], "relaxed_in": "r²SCAN+rVV10", "before_relaxation": {"source": "a calculated one from the Alexandria database", "space_group": "P2/m", "cell": {"a": 7.632, "b": 4.4, "c": 8.125, "beta": 108.16}, "sites": [["K", "1a", 0, 0, 0], ["K", "1e", 0.5, 0.5, 0], ["Y", "1f", 0, 0.5, 0.5], ["Ac", "1g", 0.5, 0, 0.5], ["Se", "2m", 0.2202, 0, 0.7073], ["Se", "2n", 0.2441, 0.5, 0.2852]]}}, "notes_on_the_results": {"notes": ["Through its 6 Se, Y shares edges with 2 Y and 4 Ac. Through its 6 Se, Ac shares edges with 4 Y and 2 Ac. That count leaves out K.", "No moments survive from a start with parallel spins.", "The band gap is indirect, from Γ to the zone-boundary point k = (0.5, 0.5, −0.5). The least direct gap lies at Γ. Here k is in the reciprocal axes of the conventional cell."]}, "run_times": {"relaxation_and_ground_state": ["The learned potential PET-MAD, first guess at the structure, which DFT may not use (8 atoms): 14 s on 4 vCPUs (Intel Xeon).", "r²SCAN+rVV10 single point, 3 runs (8 atoms): from 12 s (32 k-points) to 56 s (36 k-points, spin-polarised) on 4 vCPUs, summing to 2.0 min.", "r²SCAN+rVV10 relaxation (8 atoms, 36 k-points, 5 steps): 61 s on 4 vCPUs (AMD EPYC).", "r²SCAN+rVV10 single point with band energies (8 atoms, 36 k-points, bands at 108 k-points): 15 s on 16 vCPUs (Intel Xeon).", "r²SCAN+rVV10 single point with band energies (8 atoms, 36 k-points, bands at 20 k-points): 15 s on 4 vCPUs (AMD EPYC).", "r²SCAN+rVV10+SOC single point with band energies, 2 runs (8 atoms, 32 k-points): 54 s (bands at 13 k-points) and 2.2 min (with a search for the band edges over many further k-points) on 16 vCPUs.", "Together these used 68 vCPU-minutes."]}}